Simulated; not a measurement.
{"formula": "BaPd4SnAs2", "space_group": "P4/mmm", "property": "optical response and colour of a metal", "method": {"name": "r²SCAN", "program": "dft", "known_error": "In our tests on 21 metals, its reflectance near 633 nm missed the measured one by 4 percentage points in the median, but by 19 to 28 in copper, TiN and AuAl₂, and in an earlier test by 38 in VN."}, "notes": ["The spectrum is that of independent particles, without local fields or spin–orbit coupling. The free electrons' damping isn't calculated, but taken as 0.1 eV. The transitions between bands are smeared by 0.1 eV, and their lifetimes, which would smooth peaks and dips, are left out.", "A reflectance is a flat surface's at normal incidence, and the colour is that of its mirror reflection in daylight. They and ε are means over polarisations. The film is free-standing and has that mean ε, and the sunlight is AM1.5G. The sphere is far smaller than the wavelength, and a value for a range is a mean over photon energy.", "The lowest plasmon is taken as the first energy at which ε₁ rises through zero with an ε₂ under 2, or under 5 if that zero is sharp. The strongest peak of energy loss can lie far higher. Over 8 eV ε₁ often grazes zero, so the plasmon can be many eV wide, and another zero could have counted. Its energy hasn't been tested against measurement."], "values": {"unscreened_plasma_energy_of_free_electrons_eV": 4.34, "least_unscreened_plasma_energy_over_polarisations_eV": 3.58, "polarisation_of_plasmon_and_onset": "across c", "lowest_plasmon_eV": 12.48, "interband_onset_eV": null, "reflectance_percent": {"450 nm": 41, "550 nm": 46, "633 nm": 59, "650 nm": 61}, "permittivity_at_633_nm": {"ε1": -6.4, "ε2": 9.5}, "interband_ε2": {"0.5 eV": 46, "0.75 eV": 30, "1 eV": 37, "1.25 eV": 35, "1.5 eV": 17, "2 eV": 8.8, "3 eV": 7.7, "5 eV": 7.2}, "plasmonic_quality_−ε1/ε2_at_633_nm": 0.67, "colour_CIELAB": {"L*": 75, "a*": 7, "b*": 9, "C*": 11}, "sunlight_absorbed_by_an_opaque_piece_percent": 41, "daylight_through_a_10_nm_film_percent": 45, "width_of_hyperbolic_range_eV": 0.0, "absorption_of_a_small_sphere_in_water_um2_per_um3": {"400 to 700 nm": 27, "700 to 1350 nm": 5.9}, "mean_interband_ε2_from_800_to_2500_nm": 32}, "structure": {"cell": {"a": 4.452, "c": 8.267}, "sites": [["Ba", "1a", 0, 0, 0], ["Pd", "4i", 0, 0.5, 0.3184], ["Sn", "1b", 0, 0, 0.5], ["As", "2h", 0.5, 0.5, 0.1671]], "relaxed_in": "r²SCAN", "starting_structure": "a calculated one from the Alexandria database"}, "ground_state": {"method": "r²SCAN", "program": "dft", "energy_above_hull_meV_per_atom": 77, "magnetic_order": "none"}, "notes_on_the_results": {"notes": ["The free electrons' plasma energy is 4.34 eV (4.7 across c and 3.6 along c). The plasmon is given for light polarised across c, where the crystal conducts best. That polarisation's ε₁ first rises through zero at 2.45 eV, but with an ε₂ of 7.6 that is too damped to count as a plasmon. The lowest zero that is sharp, or has little loss, is the plasmon at 12.48 eV.", "Up to 8 eV, the mean ε₂ of the transitions between bands has a local peak of 39 at 1.1 eV. For light polarised across c, the ε₂ of the transitions between bands is already over 1 at 0.3 eV, the lowest energy that is looked at, so no onset is given. A clear window, in which it stays under 1 just above the plasmon, is looked for only where the plasmon lies under 5 eV.", "At 633 nm, by axis, ε is −4.7 + 10i across c and −9.7 + 8.2i along c. Depending on the polarisation, it reflects 54% across c and 70% along c, a contrast of 15 points by the unrounded values.", "The absorption of a small sphere of it in water has no strong, clear peak between 0.5 and 5 eV. The sphere's plasmon needs ε₁ near −3.5 and a small ε₂.", "From 2.45 eV to 3.68 eV, ε₁ is negative for one polarisation and positive for another, and that is the widest of several such stretches. But to count as hyperbolic it has to be larger in size than ε₂ in both, and no such range is 0.05 eV wide. Within that stretch it comes nearest at 2.68 eV, where ε is 1.7 + 8.1i across c and −3.5 + 8.5i along c."]}, "run_times": {"this_property": ["r²SCAN single point with independent-particle optics (8 atoms, 384 k-points, 192-point k-mesh for the optics, 139 bands, k·p interpolation between the k-points): 79 s on 4 vCPUs (AMD EPYC)."]}}